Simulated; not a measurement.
{"formula": "NaBaAs", "space_group": "P-62m", "property": "orbital make-up of the electronic states", "method": {"name": "r²SCAN+rVV10, with Löwdin's projections of the states", "program": "our DFT code", "known_error": "In our tests on 61 crystals, our DFT code and VASP agreed within 0.05 eV on a centre and 1 point on a share nine times in ten, but another choice of orbitals often changes a share by 10 to 60% of itself, and typically moves a centre by 0.1 eV, or by 0.3 for an early metal's d and 0.7 for a metal's p."}, "notes": ["Our DFT code projects the states on free atoms' orbitals, made orthogonal by Löwdin's method, and our own script averages over energy, so counts and shares are approximate.", "A shell's centre is the mean energy of the middle 80% of its filled states, over all its element's atoms, and its marks are the means around their 10% and 90% points. Its count includes its share of the bonds, so a formally empty shell has one too.", "Energies are from the valence-band top, and states are counted down to −17 eV. A shell may have gaps between its marks, so its centre is a mean and needn't be a level. Weight in a distant band can pull a mark far out, and the centre too.", "The shares of the highest filled and the lowest empty state are means over any states that are degenerate with them. Those within 0.3 eV can differ, since a flatter band nearby can outweigh that state.", "The rest of the states lies in shells that aren't named, such as most elements' outer s, or in no orbital, as between the atoms. Most metals' empty p shells aren't projected on, so their neighbours' counts and shares take in part of that weight.", "The empty d shell of Ba is projected on for the shares, and not for the counts.", "The d shell of Ba is wide enough to take in part of the neighbours' states, so its weight in the filled states can be too high.", "These states are calculated without spin–orbit coupling, which would split Ba 5p.", "The remaining notes are on the crystal's structure and ground state.", "The gap in r²SCAN+rVV10 is typically 20 to 30% too narrow, by our tests."], "structure": {"cell": {"a": 8.062, "c": 4.769}, "sites": [["Na", "3f", 0.2414, 0, 0], ["Ba", "3g", 0.585, 0, 0.5], ["As", "1b", 0, 0, 0.5], ["As", "2c", "1/3", "2/3", 0]], "relaxed_in": "r²SCAN+rVV10", "starting_structure": "a calculated one, made by putting other elements into a structure from the Materials Project or the Crystallography Open Database and relaxing it with the learned potential PET-OMat"}, "values": {"filled_shells": {"Ba 5p": {"electrons_per_atom": 6.0, "centre_eV": -13.28, "lower_mark_eV": -13.5, "upper_mark_eV": -12.9}, "As 4s": {"electrons_per_atom": 1.8, "centre_eV": -9.07, "lower_mark_eV": -9.6, "upper_mark_eV": -8.8}, "As 4p": {"electrons_per_atom": 4.9, "centre_eV": -1.07, "lower_mark_eV": -2.0, "upper_mark_eV": -0.5}}, "shares_within_0.3_eV_of_the_valence_band_top_percent": {"As 4p": 82, "Ba 5d": 13, "the rest": 5}, "shares_within_0.3_eV_of_the_conduction_band_bottom_percent": {"Ba 5d": 81, "As 4p": 4, "As 4s": 3, "the rest": 12}, "shares_of_the_highest_filled_state_percent": {"As 4p": 89, "Ba 5d": 6, "the rest": 5}, "shares_of_the_lowest_empty_state_percent": {"Ba 5d": 66, "As 4s": 10, "the rest": 24}}, "ground_state": {"method": "r²SCAN+rVV10", "program": "our DFT code", "energy_above_hull_meV_per_atom": 0, "magnetic_order": "none"}, "notes_on_the_results": {"notes": ["The highest energy at which Ba 5p holds most of the states is −12.99 eV, and the next band begins 3.45 eV above that."]}, "run_times": {"this_property": ["Our DFT code, r²SCAN+rVV10 single point with density of states, 2 runs (9 atoms, 96 k-points, 768-point k-mesh for the density of states): 37 to 39 s each on 16 vCPUs (Intel Xeon).", "Of these, the runs added for the analysis of the shells (methods run: r²SCAN+rVV10) used 10 vCPU-minutes.", "Of these, the runs added for the analysis of the band edges (methods run: r²SCAN+rVV10) used 9.9 vCPU-minutes.", "A calculation may also rest on runs that weren't added for it."]}}